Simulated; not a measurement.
{"formula": "Ti12Zn3Ga", "space_group": "P4/mmm", "property": "magnetic ground state among collinear orders", "method": {"name": "r²SCAN", "program": "dft", "known_error": "On metals with no moment on V to Ni or in an f shell in our tests, it told rightly whether a magnet has a net moment or is an antiferromagnet in 4 of 7, gave moments to 7 of 18 that have no magnetic order, and made weak magnets' moments several times too large. Its competing phases and elements may have used any of our builds. Put on one zero, their energies agreed within 0.13 meV per atom in nine of ten, but about one magnetic run in fifty ended in another state."}, "notes": ["The moments are spins alone, and a site's is that within a sphere whose radius is about 0.4 of its atom's shortest bond.", "A label such as Ti4 counts that element's sites, in the structure's order.", "r²SCAN can give a metal moments that are too large, or that the real one lacks, and can choose the wrong order."], "caution": "Some of these results are doubtful; see the notes after them.", "structure": {"cell": {"a": 4.022, "c": 15.971}, "sites": [["Ti", "1a", 0, 0, 0], ["Ti", "1b", 0, 0, 0.5], ["Ti", "2g", 0, 0, 0.2497], ["Ti", "4i", 0, 0.5, 0.1251], ["Ti", "4i", 0, 0.5, 0.3754], ["Zn", "1c", 0.5, 0.5, 0], ["Zn", "2h", 0.5, 0.5, 0.2495], ["Ga", "1d", 0.5, 0.5, 0.5]], "relaxed_in": "r²SCAN", "starting_structure": "a calculated one from the Alexandria database"}, "values": {"magnetic_order": "antiferromagnetic", "kind_of_order_is_decided_in_this_method": true, "net_moment_μB_per_formula_unit": 0.0, "site_moments_μB": {"Ti4": [0.61, -0.61], "Ti5": [0.58, -0.58]}, "list_of_orders": [{"order": "the ground state's order (spins opposed in all of the Ti4–Ti4 pairs at 2.83 Å, 1/5 of the Ti5–Ti5 pairs at 4.00 Å and all of the Ti4–Ti5 pairs at 4.00 Å)", "energy_meV_per_magnetic_atom": -13.2}, {"order": "spins opposed in all of the Ti4–Ti4 pairs at 2.83 Å, 1/5 of the Ti5–Ti5 pairs at 4.00 Å and none of the Ti4–Ti5 pairs at 4.00 Å (0.4 μB on Ti)", "energy_meV_per_magnetic_atom": -2.1}, {"order": "spins opposed in all of the Ti4–Ti4 pairs at 2.83 Å, none of the Ti5–Ti5 pairs at 4.00 Å and all of the Ti4–Ti5 pairs at 4.00 Å (0.4 μB on Ti)", "energy_meV_per_magnetic_atom": -2.1}, {"order": "no moments", "energy_meV_per_magnetic_atom": 0}]}, "ground_state": {"method": "r²SCAN", "program": "dft", "energy_above_hull_meV_per_atom": 16}, "notes_on_the_results": {"notes": ["By their coarse meshes of k-points, the list's energies can be several meV off.", "Spins are opposed in all of the Ti4–Ti4 pairs at 2.84 Å and in all of the Ti5–Ti5 pairs at 2.84 Å. The spins form alternating (102) layers, 1.8 Å apart.", "This is the lowest state found from 14 collinear starts. The list's distances and energies, per magnetic atom, are from rougher runs with fewer k-points, on the structure relaxed from parallel spins. With the two compared states relaxed and with the full k-points, this state lies 14.1 meV per magnetic atom below the state without moments. The list leaves out further states, from −1.7 up. The atoms that count as magnetic here are 2/3 of the Ti."]}}